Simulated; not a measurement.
{"formula": "Ba3Pt2Zn4", "space_group": "C2/m", "property": "relaxed structure and formation energy", "method": {"name": "r²SCAN", "program": "our DFT code", "known_error": "On alloys and other crystals with few anions or none in our tests, it missed measured formation enthalpies by 0.05 eV per atom and volumes by 1.5% on average. Its competing phases and elements may have used any of our builds. Put on one zero, their energies agreed within 0.13 meV per atom in nine of ten, but about one magnetic run in fifty ended in another state."}, "notes": ["A learned potential took the relaxation's first steps, and DFT finished it. No distortion of lower symmetry was looked for, except any that an order of spins or orbitals brings, so the crystal may be unstable against one.", "The values with spin–orbit coupling rest on a further run, with no atom moved. All the others leave it out. In our tests on six compounds, our DFT code and VASP differed by 0.01 eV per atom on average in the coupling's effect on the formation energy.", "The hull is built from a list of measured and predicted phases of these elements, in the same method. Most of those were relaxed by a learned potential and then loosely by DFT, which in a few left the potential's cell as it was.", "In our tests the cohesive energies of 22 transition metals missed by 0.4 eV per atom on average, and a compound carries its elements' errors in proportion.", "The states at the Fermi level are averaged over about 0.1 eV.", "A label such as Ba1 counts that element's sites, in the structure's order.", "The formation energy is relative to bcc Ba, fcc Pt and hcp Zn."], "values": {"formation_energy_eV_per_atom": -0.521, "energy_above_hull_meV_per_atom": 57, "cohesive_energy_eV_per_atom": 3.12, "band_gap_eV": 0.0, "states_at_fermi_level_per_eV_per_atom": 0.61, "unenhanced_sommerfeld_coefficient_mJ_per_K2_per_mol_of_atoms": 1.44, "density_g_per_cm3": 7.49, "volume_Å3_per_atom": 26.19, "magnetic_order": "none", "formation_energy_with_spin_orbit_eV_per_atom": -0.501, "band_gap_with_spin_orbit_eV": 0.0, "states_at_fermi_level_with_spin_orbit_per_eV_per_atom": 0.63, "dimensions_of_bonding": 3, "is_polar": false, "nearest_neighbours_Å": {"Pt–Zn": 2.57, "Ba–Zn": 3.29}, "neighbours": {"Ba1": "8 Zn (4 at 3.36, 2 at 3.50 and 2 at 3.93 Å) and 4 Pt at 3.61 Å", "Ba2": "8 Zn at 3.29 to 3.73 Å, 3 Pt (2 at 3.34 and 1 at 3.43 Å) and 1 Ba at 3.58 Å", "Pt": "4 Zn (1 at 2.57, 2 at 2.59 and 1 at 2.65 Å) and 5 Ba (2 at 3.34, 1 at 3.43 and 2 at 3.61 Å)", "Zn1": "3 Pt (2 at 2.59 and 1 at 2.65 Å), 2 Zn at 2.97 Å and 6 Ba at 3.29 to 3.93 Å", "Zn2": "1 Pt at 2.57 Å, 2 Zn at 2.65 Å and 6 Ba at 3.34 to 3.50 Å"}, "lowest_mixture_of_other_formulas": [{"formula": "BaPtZn", "space_group": "P6_3/mmc", "share_of_atoms": 0.467, "formation_energy_eV_per_atom": -0.738, "structure_is_from": "OQMD"}, {"formula": "BaZn5", "space_group": "Cmcm", "share_of_atoms": 0.267, "formation_energy_eV_per_atom": -0.26, "structure_is_from": "the Materials Project"}, {"formula": "Ba2PtZn", "space_group": "R3m", "share_of_atoms": 0.267, "formation_energy_eV_per_atom": -0.618, "structure_is_from": "Alexandria"}], "energy_above_that_mixture_meV_per_atom": 57}, "structure": {"cell": {"a": 11.877, "b": 4.388, "c": 9.701, "beta": 111.18}, "sites": [["Ba", "2a", 0, 0, 0], ["Ba", "4i", 0.3914, 0, 0.315], ["Pt", "4i", 0.3256, 0, 0.7039], ["Zn", "4i", 0.1633, 0, 0.4315], ["Zn", "4i", 0.2721, 0, 0.9377]], "relaxed_in": "r²SCAN", "before_relaxation": {"source": "a calculated one from the Alexandria database", "space_group": "C2/m", "cell": {"a": 12, "b": 4.433, "c": 9.797, "beta": 111.37}, "sites": [["Ba", "2a", 0, 0, 0], ["Ba", "4i", 0.389, 0, 0.3125], ["Pt", "4i", 0.3274, 0, 0.7044], ["Zn", "4i", 0.1604, 0, 0.4317], ["Zn", "4i", 0.2725, 0, 0.9372]]}}, "notes_on_the_results": {"notes": ["Another structure of this formula, one from Alexandria in space group C2/m too but with its atoms arranged differently, lies 20 meV per atom below the crystal. That structure has a formation energy of −0.541 eV per atom and 26.7 Å³ per atom, and is listed with 9 atoms in its primitive cell. On its own mesh of k-points, that structure's gap is zero in r²SCAN.", "No lower state came from starting with parallel or opposed spins."]}, "run_times": {"relaxation_and_ground_state": ["The learned potential PET-MAD, first guess at the structure, which DFT may not use (9 atoms): 18 s on 4 vCPUs (AMD EPYC).", "Our DFT code, r²SCAN single point, 4 runs (9 atoms): from 11 s (144 k-points, light settings) to 19 s (50 k-points, spin-polarised) on 4 vCPUs, summing to 62 s.", "Our DFT code, r²SCAN single point, 10 runs: from 6 s (9 atoms, 144 k-points, spin-polarised, light settings) to 24 s (18 atoms, 81 k-points, spin-polarised, light settings) on 16 vCPUs, summing to 2.4 min.", "Our DFT code, r²SCAN relaxation, 2 runs (9 atoms, 5 steps): 12 s (180 k-points) and 19 s (400 k-points) on 16 vCPUs.", "Our DFT code, r²SCAN single point with band energies (9 atoms, 240 k-points, bands at 282 k-points): 18 s on 16 vCPUs (AMD EPYC).", "Our DFT code, r²SCAN single point with density of states (9 atoms, 100 k-points, 800-point k-mesh for the density of states): 16 s on 16 vCPUs (AMD EPYC).", "Our DFT code, r²SCAN+SOC single point with density of states (9 atoms, 100 k-points, 800-point k-mesh for the density of states): 43 s on 16 vCPUs (AMD EPYC).", "Together these used 73 vCPU-minutes."]}}